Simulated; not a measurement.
{"formula": "MgFeIr2", "space_group": "P4/mmm", "property": "relaxed structure and formation energy", "method": {"name": "r²SCAN", "program": "our DFT code", "known_error": "On magnetic metals in our tests, it missed measured formation enthalpies by 0.08 eV per atom and volumes by 2% on average. Its competing phases and elements may have used any of our builds. Put on one zero, their energies agreed within 0.13 meV per atom in nine of ten, but about one magnetic run in fifty ended in another state."}, "notes": ["A learned potential took the relaxation's first steps, and DFT finished it. No distortion of lower symmetry was looked for, except any that an order of spins or orbitals brings, so the crystal may be unstable against one.", "The values with spin–orbit coupling rest on a further run, with no atom moved and the spins started along c. All the others leave it out. In our tests on six compounds, our DFT code and VASP differed by 0.01 eV per atom on average in the coupling's effect on the formation energy.", "The hull is built from a list of measured and predicted phases of these elements, in the same method. Most of those were relaxed by a learned potential and then loosely by DFT, which in a few left the potential's cell as it was.", "In our tests the cohesive energies of 22 transition metals missed by 0.4 eV per atom on average, and a compound carries its elements' errors in proportion.", "The states at the Fermi level are averaged over about 0.1 eV.", "The formation energy is relative to hcp Mg, ferromagnetic bcc Fe and fcc Ir.", "r²SCAN puts the magnetic metals Cr, Fe and Co too low in energy beside many of their compounds, so one that has been made can seem unstable, most of all where that element is among its competing phases. In our tests, the formation energies of CoSb, Co₂P, Zr₂Co, HfCo₂, FeGe, FeSi and Cr₃Si lay about 0.1 to 0.2 eV per atom above measured ones, but those of Pt's alloys with Cr or Fe (CrPt₃, FePt, FePt₃ and Fe₃Pt) lay about as far below.", "r²SCAN can give a metal moments that are too large, or that the real one lacks, and can choose the wrong order."], "caution": "Some of these results are doubtful; see the notes after them.", "values": {"formation_energy_eV_per_atom": -0.297, "energy_above_hull_meV_per_atom": 5, "cohesive_energy_eV_per_atom": 5.45, "band_gap_eV": 0.0, "states_at_fermi_level_per_eV_per_atom": 0.27, "unenhanced_sommerfeld_coefficient_mJ_per_K2_per_mol_of_atoms": 0.63, "density_g_per_cm3": 13.66, "volume_Å3_per_atom": 14.12, "magnetic_order": "ferromagnetic", "kind_of_order_is_decided_in_this_method": true, "net_moment_μB_per_formula_unit": 4.28, "formation_energy_with_spin_orbit_eV_per_atom": -0.28, "band_gap_with_spin_orbit_eV": 0.0, "states_at_fermi_level_with_spin_orbit_per_eV_per_atom": 0.31, "dimensions_of_bonding": 3, "is_polar": false, "nearest_neighbours_Å": {"Fe–Ir": 2.58, "Mg–Ir": 2.69}, "neighbours": {"Mg": "8 Ir at 2.69 Å, 4 Mg at 3.03 Å and 2 Fe at 3.08 Å", "Fe": "8 Ir at 2.58 Å, 4 Fe at 3.03 Å and 2 Mg at 3.08 Å", "Ir": "4 Fe at 2.58 Å, 4 Mg at 2.69 Å and 5 Ir (1 at 2.88 and 4 at 3.03 Å)"}, "lowest_mixture_of_other_formulas": [{"formula": "Mg2Ir3", "space_group": "C2/m", "share_of_atoms": 0.625, "formation_energy_eV_per_atom": -0.377, "structure_is_from": "the Materials Project"}, {"formula": "Fe3Ir", "space_group": "P4/mmm", "share_of_atoms": 0.25, "formation_energy_eV_per_atom": -0.164, "structure_is_by_analogy": true}, {"formula": "FeIr", "space_group": "Pm-3m", "share_of_atoms": 0.125, "formation_energy_eV_per_atom": -0.2, "structure_is_by_analogy": true}], "energy_above_that_mixture_meV_per_atom": 5}, "structure": {"cell": {"a": 3.029, "c": 6.154}, "sites": [["Mg", "1a", 0, 0, 0], ["Fe", "1b", 0, 0, 0.5], ["Ir", "2h", 0.5, 0.5, 0.2656]], "relaxed_in": "r²SCAN", "before_relaxation": {"source": "a calculated one from the Alexandria database", "space_group": "P4/mmm", "cell": {"a": 2.78, "c": 7.382}, "sites": [["Mg", "1a", 0, 0, 0], ["Fe", "1b", 0, 0, 0.5], ["Ir", "2h", 0.5, 0.5, 0.2752]]}}, "notes_on_the_results": {"notes": ["The crystal's relaxation moved far from the starting structure.", "Another structure of this formula, one built by analogy with a form of MgFeRh₂, in space group Fm-3m, lies 11 meV per atom above the crystal."]}, "run_times": {"relaxation_and_ground_state": ["The learned potential PET-OMat, first guess at the structure, which DFT may not use (4 atoms): 7 s on 4 vCPUs (AMD EPYC).", "Our DFT code, r²SCAN single point, 20 runs: from 4 s (4 atoms, 810 k-points, light settings) to 31 s (16 atoms, 196 k-points, spin-polarised, light settings) on 4 vCPUs, summing to 3.8 min.", "Our DFT code, r²SCAN single point, 2 runs (16 atoms, spin-polarised): 14 s (250 k-points, light settings) and 34 s (968 k-points) on 16 vCPUs (Intel Xeon).", "Our DFT code, r²SCAN relaxation, 2 runs (4 atoms, spin-polarised): 18 s (648 k-points, 4 steps) and 44 s (726 k-points, 11 steps) on 4 vCPUs (Intel Xeon).", "Our DFT code, r²SCAN relaxation, 4 runs (spin-polarised): from 12 s (8 atoms, 324 k-points, 5 steps) to 21 s (16 atoms, 162 k-points, 5 steps) on 16 vCPUs (Intel Xeon), summing to 71 s.", "Our DFT code, r²SCAN single point with band energies (4 atoms, 3,872 k-points, bands at 337 k-points, spin-polarised): 15 s on 16 vCPUs (Intel Xeon).", "Our DFT code, r²SCAN single point with density of states (4 atoms, 2,744 k-points, spin-polarised): 14 s on 16 vCPUs (Intel Xeon).", "Our DFT code, r²SCAN+SOC single point with density of states (4 atoms, 2,744 k-points): 26 s on 16 vCPUs (Intel Xeon).", "Together these used 66 vCPU-minutes."]}}